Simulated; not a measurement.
{"formula": "NiC2O4", "space_group": "P2_1/c", "property": "lattice thermal conductivity", "of": {"temperature_K": 600}, "method": {"name": "the phonons' Boltzmann equation with three-phonon, four-phonon and isotope scattering but none by spins, and wave-like tunnelling between branches, on forces from r²SCAN+U", "program": "The DFT code, phono3py 4.13 and FourPhonon 1.3, with our own scripts for the force constants", "known_error": "In our test of r²SCAN near 300 K on 7 crystals with such strongly damped phonons, it was typically a factor of 1.4 from the measured value, and mostly too low. None of those was a metal or a magnet, or held hydrogen."}, "notes": ["The crystal is taken as perfectly ordered, and any mixing of its elements on one kind of site, as in a solid solution, would usually lower the conductivity, and greatly if their masses differ widely.", "The conductivity is a mean over directions, for the perfect lattice as it is at 0 K, whether or not that survives to this temperature.", "The force constants were fitted to the forces in 50 randomly displaced supercells, with Born charges found by perturbation theory with PBEsol+U, on the crystal as relaxed in that, with a U of 6.2 eV on Ni.", "The forces are those of the antiferromagnetic state that was calculated, at 0 K. Heat that the spins carry is left out, and so is their scattering of phonons. That scattering would lower the lattice's part, above all where the spins are disordered. In our test at 300 K, MnF₂, MnO and MnTe, and NiO and Fe₂O₃ with a U, came out at 0.7 to 1.4 times their measured conductivities, but Cr₂O₃ at 3.4 times.", "The strongest bonds set the cubic forces' share, which says little of a loosely held atom.", "The carriers' medians are weighted by the heat that each mode carries, and that of the free path needn't be the product of the other two. These medians follow whichever modes still carry the heat, so more scattering can raise them.", "The carriers' speed along a direction is only its part that way, and the figures that name no direction are of the mean.", "Branches are counted from the lowest at each wavevector.", "The phonons' mesh has 567 wavevectors, and a listed mode's share of the heat is that of all its equivalent wavevectors together. The modes nearest Γ also stand for the longer waves that the mesh misses, so their shares, and those of the lowest frequencies, depend on the mesh. The four-phonon rates are sampled at random, so the lifetime and share of a mode that is scattered mostly that way can be far off.", "Tunnelling between branches is in the conductivity, and is left out of the shares of the heat and of the medians.", "The grains' walls are taken to scatter every phonon. The values by axis within one grain have the bulk crystal's tunnelling.", "An element's sites are numbered in the order in which the structure lists them.", "The heat capacity and the diffusivity too are the vibrations' alone.", "Wavevectors q are in the reciprocal axes of the conventional cell.", "The remaining notes are on the crystal's structure and ground state.", "In our tests on oxides of divalent Mn or Ni, the gap in r²SCAN with a U was mostly too narrow, by up to 1.8 eV.", "r²SCAN+U can choose the wrong magnetic order, or give one to a crystal that really has none."], "caution": "Some of these results are doubtful; see the notes after them.", "values": {"conductivity_W_per_m_K": 3.8, "conductivity_by_axis_W_per_m_K": {"a": 6.1, "b": 2.5, "c": 3.3}, "principal_conductivities_W_per_m_K": [2.5, 2.8, 6.2], "isotopically_pure_conductivity_W_per_m_K": 3.8, "conductivity_in_100_nm_grains_W_per_m_K": 3.3, "conductivity_by_axis_within_one_100_nm_grain_W_per_m_K": {"a": 5.4, "b": 2.1, "c": 2.8}, "frequency_below_which_heat_is_carried_in_100_nm_grains_cm-1": {"50%": 98, "90%": 231}, "percent_of_heat_by_the_lowest_three_branches_in_100_nm_grains": 62, "lattice_thermal_diffusivity_mm2_per_s": 1.1, "isochoric_heat_capacity_MJ_per_m3_K": 3.37, "heat_carriers": {"median_free_path_nm": 9.5, "median_speed_km_per_s": 3.6, "median_lifetime_ps": 2.4, "percent_of_heat_capacity_that_carries_half_the_heat": 1.3}, "heat_carriers_along_the_best_direction": {"median_speed_km_per_s": 3.3, "median_lifetime_ps": 1.8, "percent_of_heat_capacity_that_carries_half_the_heat": 1.1}, "heat_carriers_along_the_worst_direction": {"median_speed_km_per_s": 2.6, "median_lifetime_ps": 3.4, "percent_of_heat_capacity_that_carries_half_the_heat": 0.44}, "frequency_below_which_heat_is_carried_cm-1": {"50%": 88, "90%": 219}, "percent_of_heat_by_frequency_cm-1": {"0 to 50": 21, "50 to 100": 37, "100 to 150": 16, "150 to 200": 12, "200 to 250": 8, "250 to 300": 2, "over 300": 4}, "percent_of_heat_by_branch": {"1": 28, "2": 18, "3": 21, "4": 4, "5": 4, "6": 4, "7 to 42": 20}, "modes_that_carry_the_most_heat": [{"branch": 3, "at": "q = (1/9, 1/9, 0)", "equivalent_wavevectors": 4, "frequency_cm-1": 78, "speed_km_per_s": 8.2, "lifetime_ps": 5.1, "percent_of_heat": 3.3}, {"branch": 3, "at": "q = (1/9, 0, 0)", "equivalent_wavevectors": 2, "frequency_cm-1": 72, "speed_km_per_s": 9.1, "lifetime_ps": 6.0, "percent_of_heat": 2.8}, {"branch": 1, "at": "q = (0, 1/9, 0)", "equivalent_wavevectors": 2, "frequency_cm-1": 24, "speed_km_per_s": 3.3, "lifetime_ps": 44, "percent_of_heat": 2.5}, {"branch": 1, "at": "q = (0, 0, 1/7)", "equivalent_wavevectors": 2, "frequency_cm-1": 34, "speed_km_per_s": 3.8, "lifetime_ps": 29, "percent_of_heat": 2.5}, {"branch": 2, "at": "q = (0, 1/9, 1/7)", "equivalent_wavevectors": 4, "frequency_cm-1": 41, "speed_km_per_s": 3.6, "lifetime_ps": 17, "percent_of_heat": 2.2}, {"branch": 3, "at": "q = (1/9, 1/9, −1/7)", "equivalent_wavevectors": 4, "frequency_cm-1": 72, "speed_km_per_s": 7.3, "lifetime_ps": 4.1, "percent_of_heat": 2.1}, {"branch": 1, "at": "q = (0, 1/9, 1/7)", "equivalent_wavevectors": 4, "frequency_cm-1": 29, "speed_km_per_s": 3.2, "lifetime_ps": 19, "percent_of_heat": 1.9}, {"branch": 1, "at": "q = (1/9, 1/9, 0)", "equivalent_wavevectors": 4, "frequency_cm-1": 32, "speed_km_per_s": 3.5, "lifetime_ps": 15, "percent_of_heat": 1.7}], "heat_capacity_weighted_anharmonic_linewidth_percent_of_frequency": 4.1, "cubic_forces_at_classical_thermal_displacements_percent_of_harmonic": 17, "four_phonon_percent_of_heat_carrying_phonons_scattering": 20, "tunnelling_percent_of_conductivity": 12}, "structure": {"cell": {"a": 5.306, "b": 4.984, "c": 6.007, "beta": 119.98}, "sites": [["Ni", "2a", 0, 0, 0], ["C", "4e", 0.4547, 0.122, 0.91], ["O", "4e", 0.197, 0.2074, 0.8194], ["O", "4e", 0.3572, 0.7195, 0.6331]], "relaxed_in": "r²SCAN+U (U = 2.4 eV on Ni)", "starting_structure": "a calculated one from the Materials Project"}, "ground_state": {"method": "r²SCAN+U", "program": "dft", "energy_above_hull_meV_per_atom": 88, "magnetic_order": "antiferromagnetic"}, "notes_on_the_results": {"notes": ["The direction of the lowest principal value lies along b.", "The conductivity would be 30% higher without four-phonon scattering, and 1% higher in the relaxation-time approximation.", "Our own correction for the longest sound waves, which phono3py's mesh samples poorly, gives 11% of the conductivity.", "Tunnelling isn't calculated again for the mean values without four-phonon scattering, with one isotope of each element and in grains, but is held at 0.46 W/(m K).", "By the fitted force constants, the lowest optical mode at Γ is 115 cm⁻¹, with 89% of its kinetic energy on O (55% on O2 and 34% on O1) and 11% on C; and the lowest mode of the waves that double the cell, at q = (0, 1/2, 1/2), is 91 cm⁻¹, with 59% of its kinetic energy on Ni, 29% on O (16% on O2 and 13% on O1) and 12% on C.", "At 600 K its phonons are strongly damped. Heat then also shifts their frequencies, which is left out, and can change the value by a third or more.", "A separate calculation of its harmonic spectrum, by frozen waves, found no imaginary mode at its own wavevectors."]}, "run_times": {"this_property": ["Drawing of randomly displaced supercells: 3 s on 4 vCPUs (AMD EPYC).", "r²SCAN+U single point, 38 runs (spin-polarised): from 46 s (112 atoms, 4 k-points) to 4.8 min (84 atoms, 2×2×2 k-mesh) on 4 vCPUs, summing to 75 min.", "r²SCAN+U single point, 7 runs (spin-polarised): from 20 s (112 atoms, 4 k-points) to 48 s (140 atoms, 4 k-points) on 16 vCPUs (AMD EPYC), summing to 3.8 min.", "r²SCAN+U single point, 9 runs (spin-polarised): from 3 s (112 atoms, 4 k-points) to 5 s (140 atoms, 4 k-points) on one H100 GPU, summing to 35 s.", "PBEsol+U single point (28 atoms, 36 k-points, spin-polarised): 13 s on 4 vCPUs (AMD EPYC).", "PBEsol+U single point (28 atoms, 150 k-points, spin-polarised): 15 s on 16 vCPUs (AMD EPYC).", "PBEsol+U relaxation (28 atoms, 36 k-points, spin-polarised, 7 steps): 16 s on 16 vCPUs (AMD EPYC).", "PBEsol+U single point with band energies, 3 runs (28 atoms, 150 k-points, spin-polarised): from 17 s (bands at 17 k-points) to 24 s (bands at 94 k-points) on 16 vCPUs (AMD EPYC), summing to 59 s.", "PBEsol+U DFPT permittivity and Born charges with their ground state (28 atoms, 36 k-points, spin-polarised): 16 min on 4 vCPUs (Intel Xeon Platinum 8259CL).", "phono3py and FourPhonon, phonon Boltzmann transport with three-phonon scattering and randomly sampled four-phonon processes, after a fit of force constants to given forces (14 atoms, 567 three-phonon q-points): 7.3 min on 16 vCPUs (AMD EPYC).", "Together these used 9.5 vCPU-hours and 35 s of an H100."]}}